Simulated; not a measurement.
{"formula": "Zr4SiTe2", "space_group": "I4/mcm", "property": "relaxed structure and formation energy", "method": {"name": "r²SCAN", "program": "dft", "known_error": "On compounds other than oxides and halides in our tests, it missed measured formation enthalpies by 0.06 eV per atom and volumes by 1.6% on average. Its competing phases and elements may have used any of our builds. Put on one zero, their energies agreed within 0.13 meV per atom in nine of ten, but about one magnetic run in fifty ended in another state."}, "notes": ["A learned potential took the relaxation's first steps, and DFT finished it. No distortion of lower symmetry was looked for, except any that an order of spins or orbitals brings, so the crystal may be unstable against one.", "The values with spin–orbit coupling rest on a further run, with no atom moved. All the others leave it out.", "The hull is built from a list of measured and predicted phases of these elements, in the same method. Most of those were relaxed by a learned potential and then loosely by DFT, which in a few left the potential's cell as it was.", "In our tests the cohesive energies of 22 transition metals missed by 0.4 eV per atom on average, and a compound carries its elements' errors in proportion.", "The states at the Fermi level are averaged over about 0.1 eV.", "Our list of phases has no other structure of this formula, so none was compared."], "values": {"formation_energy_eV_per_atom": -0.933, "energy_above_hull_meV_per_atom": 33, "cohesive_energy_eV_per_atom": 5.5, "band_gap_eV": 0.0, "states_at_fermi_level_per_eV_per_atom": 0.61, "unenhanced_sommerfeld_coefficient_mJ_per_K2_per_mol_of_atoms": 1.43, "density_g_per_cm3": 6.86, "volume_Å3_per_atom": 22.43, "magnetic_order": "none", "formation_energy_with_spin_orbit_eV_per_atom": -0.929, "band_gap_with_spin_orbit_eV": 0.0, "states_at_fermi_level_with_spin_orbit_per_eV_per_atom": 0.6, "dimensions_of_bonding": 3, "is_polar": false, "nearest_neighbours_Å": {"Si–Si": 2.61, "Zr–Si": 2.73, "Zr–Te": 3.02}, "neighbours": {"Zr": "2 Si at 2.73 Å (57° apart), 4 Te (1 at 3.02, 1 at 3.03 and 2 at 3.17 Å) and 7 Zr at 3.18 to 3.39 Å", "Si": "2 Si at 2.61 Å and 8 Zr at 2.73 Å", "Te": "8 Zr (2 at 3.02, 2 at 3.03 and 4 at 3.17 Å)"}, "lowest_mixture_of_other_formulas": [{"formula": "Zr5Si2Te", "space_group": "I4/mcm", "share_of_atoms": 0.571, "formation_energy_eV_per_atom": -0.912, "structure_is_by_analogy": true}, {"formula": "ZrTe", "space_group": "P-6m2", "share_of_atoms": 0.429, "formation_energy_eV_per_atom": -1.039, "structure_is_from": "the Materials Project"}], "energy_above_that_mixture_meV_per_atom": 33}, "structure": {"cell": {"a": 10.975, "c": 5.214}, "sites": [["Zr", "16k", 0.083, 0.2018, 0], ["Si", "4a", 0, 0, 0.25], ["Te", "8h", 0.1462, 0.6462, 0]], "relaxed_in": "r²SCAN", "before_relaxation": {"source": "a calculated one, made by putting other elements into a structure from the Materials Project or the Crystallography Open Database and relaxing it with the learned potential PET-OMat", "space_group": "I4/mcm", "cell": {"a": 11.047, "c": 5.132}, "sites": [["Zr", "16k", 0.0844, 0.2022, 0], ["Si", "4a", 0, 0, 0.25], ["Te", "8h", 0.1424, 0.6424, 0]]}}, "notes_on_the_results": {"notes": ["Through its 4 Te, Zr shares a face with 1 Zr, edges with 6 Zr, and corners with 13 Zr (Zr–Te–Zr 68 to 157°). That count leaves out Si.", "The formation energy is relative to ω-Zr (lower in r²SCAN than its usual form), diamond Si and trigonal Te.", "No lower state came from starting with parallel or opposed spins."]}, "run_times": {"relaxation_and_ground_state": ["The learned potential PET-MAD, first guess at the structure, which DFT may not use (14 atoms): 8 s on 4 vCPUs (Intel Xeon).", "r²SCAN single point, 6 runs (14 atoms): from 13 s (160 k-points, light settings) to 41 s (160 k-points, spin-polarised, light settings) on 4 vCPUs (AMD EPYC), summing to 2.6 min.", "r²SCAN single point, 5 runs (spin-polarised, light settings): from 11 s (14 atoms, 160 k-points) to 16 s (28 atoms, 80 k-points) on 16 vCPUs (AMD EPYC), summing to 68 s.", "r²SCAN relaxation (14 atoms, 160 k-points, 5 steps): 12 s on 16 vCPUs (AMD EPYC).", "r²SCAN single point with band energies (14 atoms, 160 k-points, bands at 82 k-points): 16 s on 16 vCPUs (AMD EPYC).", "r²SCAN single point with density of states (14 atoms, 81 k-points, 648-point k-mesh for the density of states): 11 s on 16 vCPUs (AMD EPYC).", "r²SCAN+SOC single point with density of states (14 atoms, 81 k-points, 648-point k-mesh for the density of states): 33 s on 16 vCPUs (AMD EPYC).", "Together these used 48 vCPU-minutes."]}}